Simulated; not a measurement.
{"formula": "Mo4Mn3", "space_group": "P6/mmm", "property": "magnetocrystalline anisotropy and orbital moments", "method": {"name": "r²SCAN with spin–orbit coupling, in the projected form, by second variation, summed by tetrahedra, without the spins' canting", "program": "dft", "known_error": "On 20 ferromagnetic metals in our tests, given their measured structures and orders, it had the measured easy direction for 16 and the anisotropy constant within a factor of two for 10, but another order can reverse its sign. r²SCAN has no unique form for spins that can tilt. On 60 random magnets with small cells, in the DFT code but with smearing, older PAW data and coarser k-meshes, the spin–orbit part in its multicollinear form, which we trust less, differed from the projected form's by a median of 21%, and had the other sign for 6."}, "notes": ["The anisotropy is for 0 K, and includes the dipolar energy. We haven't tested the orbital moments against measurements.", "An element's sites are numbered as they come in the structure.", "The remaining notes are on the crystal's structure and ground state.", "A non-collinear magnetic order, of which none was calculated, may be lower.", "r²SCAN can give a metal moments that are too large, or that the real one lacks, and can choose the wrong order."], "caution": "Some of these results are doubtful; see the notes after them.", "structure": {"cell": {"a": 4.88, "c": 4.861}, "sites": [["Mo", "2c", "1/3", "2/3", 0], ["Mo", "2e", 0, 0, 0.245], ["Mn", "3g", 0.5, 0, 0.5]], "relaxed_in": "r²SCAN", "starting_structure": "a calculated one from the Alexandria database"}, "values": {"anisotropy_constant_MJ_per_m3": 0.2, "anisotropy_energy_meV_per_magnetic_atom": 0.042, "easy_axis": "c", "hard_axis": "[120]", "direction_is_clear_of_the_k_point_error": true, "orbital_moments_μB": {"spins along c": {"Mo2": -0.002, "Mn": 0.012}, "spins along a": {"Mo2": 0.001, "Mn": 0.014}}}, "ground_state": {"method": "r²SCAN", "program": "dft", "energy_above_hull_meV_per_atom": 108, "magnetic_order": "antiferromagnetic"}, "notes_on_the_results": {"notes": ["In the calculated order, spins are opposed in 2/3 of the Mn–Mn pairs at 2.44 Å. The real crystal's pattern can be another.", "Spin–orbit coupling is added to the collinear state by second variation. In r²SCAN the spin moments within atomic spheres are Mo2 ±0.05, Mn ±2.76 μB.", "The easiest direction is c. Spins along a cost 0.042 meV per magnetic atom more, and along [120], the hardest, 0.201. The barrier between the first two is K = 0.202 MJ/m³, to within about 0.030 from the k-points and how they are summed. The order has less symmetry than the crystal, and this is for the domain whose spins are reversed by the shortest step along [110] and kept by that along a.", "In meV per magnetic atom, the energy along a less that along c is made of −0.012 from spin–orbit coupling in second variation with smearing, +0.006 from removing the smearing and +0.049 from the dipolar fields between the atoms (without a sample's shape). Half the change in each element's spin–orbit energy is Mo +0.027, Mn −0.041. That splits what two elements cause together equally between them, and would add up to the first part if second order were exact.", "Orbital moments are means over a site's atoms, projected on orthogonalised (Löwdin) atomic orbitals, in second variation, and positive where parallel to the atom's spin.", "The elements' parts nearly cancel, so second variation may be far off a self-consistent result.", "The dipolar part is summed over the spin density of the run without spin–orbit coupling. It leaves out each atom's field on itself, taking an atom to be all the points that lie nearest to it. With touching spheres as the atoms, it would be +0.051 meV per magnetic atom, in place of +0.049.", "In its projected form, r²SCAN sees the spin density only along the direction that is being tested, so a tilt of the spins away from that direction has no exchange field. Symmetry lets the spins cant when they lie along some of these directions. The projected form leaves out the energy of that canting, which can exceed the whole anisotropy, and reverse its sign.", "The finest k-mesh has 2,048 points. The directions' energies are summed on it by tetrahedra, which have no smearing but converge more slowly with the k-mesh. The density, the spin and orbital moments and the elements' shares have a Gaussian smearing of 0.1 eV. The PAW data and the cutoff, of 528 eV, are the defaults of the DFT code.", "The remaining notes are on the crystal's structure and ground state.", "In its magnetic order, a distortion strains the crystal by up to 0.4% and shifts atoms by up to 0.08 Å, which is averaged out in the structure that is given."]}, "run_times": {"this_property": ["r²SCAN single point (14 atoms, 256 k-points, spin-polarised): 73 s on 8 vCPUs (Intel Xeon).", "NumPy and SciPy, dipolar sum over the spin density: 9 s on 8 vCPUs (Intel Xeon).", "r²SCAN single point with force-theorem magnetic anisotropy, continued from the converged state (14 atoms, 256 k-points, 2,048-point k-mesh for the non-self-consistent bands, spin-polarised): 15 min on 8 vCPUs (Intel Xeon).", "Together these used 2.2 vCPU-hours."]}}